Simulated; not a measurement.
{"formula": "NiPdCu2", "space_group": "P4/mmm", "property": "optical response and colour of a metal", "method": {"name": "r²SCAN", "program": "dft", "known_error": "In our tests on 21 metals, its reflectance near 633 nm missed the measured one by 4 percentage points in the median, but by 19 to 28 in copper, TiN and AuAl₂, and in an earlier test by 38 in VN."}, "notes": ["The spectrum is that of independent particles, without local fields or spin–orbit coupling. The free electrons' damping isn't calculated, but taken as 0.1 eV. The transitions between bands are smeared by 0.1 eV, and their lifetimes, which would smooth peaks and dips, are left out.", "A reflectance is a flat surface's at normal incidence, and the colour is that of its mirror reflection in daylight. They and ε are means over polarisations. The film is free-standing and has that mean ε, and the sunlight is AM1.5G. The sphere is far smaller than the wavelength, and a value for a range is a mean over photon energy.", "r²SCAN puts the filled d bands of Cu too high, so any transitions from them begin too low, in a true metal by some tenths of an eV. These are the figures of the magnetic order that is given, and can change much with that order. The plasma energy and colour can be far off if the moments are false.", "The lowest plasmon is taken as the first energy at which ε₁ rises through zero with an ε₂ under 2, or under 5 if that zero is sharp.", "The remaining notes are on the crystal's structure and ground state.", "r²SCAN can give a metal moments that are too large, or that the real one lacks, and can choose the wrong order."], "values": {"unscreened_plasma_energy_of_free_electrons_eV": 4.51, "least_unscreened_plasma_energy_over_polarisations_eV": 4.45, "polarisation_of_plasmon_and_onset": "none, as they are those of the mean ε", "lowest_plasmon_eV": null, "interband_onset_eV": null, "reflectance_percent": {"450 nm": 59, "550 nm": 64, "633 nm": 68, "650 nm": 68}, "permittivity_at_633_nm": {"ε1": -12, "ε2": 19}, "interband_ε2": {"0.5 eV": 66, "0.75 eV": 42, "1 eV": 54, "1.25 eV": 40, "1.5 eV": 30, "2 eV": 18, "3 eV": 9.7, "5 eV": 5.7}, "plasmonic_quality_−ε1/ε2_at_633_nm": 0.64, "colour_CIELAB": {"L*": 84, "a*": 0, "b*": 5, "C*": 5}, "sunlight_absorbed_by_an_opaque_piece_percent": 32, "daylight_through_a_10_nm_film_percent": 25, "width_of_hyperbolic_range_eV": 0.0, "absorption_of_a_small_sphere_in_water_um2_per_um3": {"400 to 700 nm": 19, "700 to 1350 nm": 3.7}, "mean_interband_ε2_from_800_to_2500_nm": 44}, "structure": {"cell": {"a": 2.893, "c": 5.785}, "sites": [["Ni", "1a", 0, 0, 0], ["Pd", "1b", 0, 0, 0.5], ["Cu", "2h", 0.5, 0.5, 0.227]], "relaxed_in": "r²SCAN", "starting_structure": "a calculated one from the Alexandria database"}, "ground_state": {"method": "r²SCAN", "program": "dft", "energy_above_hull_meV_per_atom": 86, "magnetic_order": "antiferromagnetic"}, "notes_on_the_results": {"notes": ["The mean ε₁ first rises through zero at 4.88 eV, but with an ε₂ of 5.2 that is too damped to count as a plasmon. The mean ε has no plasmon up to 24 eV.", "Up to 8 eV, the mean ε₂ of the transitions between bands has a local peak of 6.3 at 5.4 eV. It is already over 1 at 0.3 eV, the lowest energy that is looked at, so no onset is given.", "Between 0.5 and 5 eV, a small sphere of it in water absorbs with its most prominent peak at 4.48 eV, where its cross-section for each volume is 81 μm² per μm³ and ε is −1.6 + 5.0i for the polarisation that absorbs most. The sphere's plasmon needs ε₁ near −3.5 and a small ε₂.", "From 7.36 eV to 7.44 eV, ε₁ is negative for one polarisation and positive for another, and that is the widest of several such stretches. But to count as hyperbolic it has to be larger in size than ε₂ in both, and no such range is 0.05 eV wide. Within that stretch it comes nearest at 7.40 eV, where ε is 0.06 + 2.4i across c and −0.05 + 2.5i along c."]}, "run_times": {"this_property": ["r²SCAN single point with independent-particle optics (8 atoms, 2,048 k-points, 1,024-point k-mesh for the optics, 128 bands, k·p interpolation between the k-points, spin-polarised): 97 s on 16 vCPUs (AMD EPYC)."]}}